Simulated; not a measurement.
{"property": "XPS core-level shifts at a defect", "host": "fluorite CaF₂", "formula": "CaF2", "space_group": "Fm-3m", "defect": "La on a site of Ca next to Na on a site of Ca", "symbol": "La_Ca–Na_Ca(0)", "charge": 0, "series": ["Core-level shifts of Na in fluorite CaF₂", "Core-level shifts of the host's atoms around a guest on a site of Ca next to Na on a site of Ca in fluorite CaF₂"], "method": "Every value is calculated by DFT, and not measured, in the plane-wave PAW program VASP 6.6.1. The cell has 120 sites, on a lattice from r²SCAN in our DFT code, with one mean-value k-point, a cutoff of 410 eV, a finer grid for the density than usual and the PAW files Ca_sv, F, La and Na_pv. The start is the lowest state of this charge in an earlier search of many sites, shapes and spins, in r²SCAN and HSE06. Its relaxation is in the meta-GGA r²SCAN, as a closed shell. That state's bonds, charges and core levels are used to choose at most three atoms, within 5.5 Å of the defect. On that structure, r²SCAN, the screened hybrid HSE06 and the GGA PBEsol give each one's binding energy as the difference of two total energies (ΔSCF), without and with a whole core hole. Its electron leaves the cell, the valence electrons relax, and the atoms and the other core electrons are held. The hole has no spin, and there is no spin–orbit coupling. Such an energy holds a constant of the PAW file, so only its shift is given, from a reference in the same supercell. Our own code aligns each cell with the perfect one by its far atoms' core levels, and takes out the potential of a charged defect's images, as Kumagai and Oba's point charges (Phys. Rev. B 89, 195205) in the crystal's calculated static permittivity. Bader charges are from critic2, with the smooth valence density summed in the whole density's basins, so they can differ from all-electron ones. The warm-ups start from neutral atoms' density, which in a charged cell draws a harmless warning from VASP's mixer (BRMIX).", "definitions": "A positive shift is to a higher binding energy. It's that between two peaks of one sample, with one Fermi level, in the limit of few defects. A defect that moves the Fermi level also moves all the peaks together, which isn't counted. A charged defect's own potential is counted, with no screening by free carriers or by a nearby defect of the other sign. The initial-state part is from the Kohn–Sham core level in the ground state, and the screening part is the rest, which is negative where the electrons screen the hole better than at the reference. The final state is the one that an SCF with a closed shell reached, and there are no satellites, widths or intensities. Few atoms lie beside a dilute defect, so a shift doesn't show that its peak could be seen. A small v is a vacancy.", "lab_check": "This method missed its lab check, whose mark was a mean miss of 25%. On 36 shifts of a host's atom with one or two known bonds changed, r²SCAN's mean miss was 0.63 eV, or 56% of the measured shifts' mean size (59% in HSE06 and 52% in PBEsol). Of the 34 that were measured at 0.3 eV or more, it gave 33 the right sign and 1 almost no shift, but it gave the smaller shift of Si–H in silicon the wrong sign. All are lines of O, C, Si, Ge or As, so no metal's line was checked, and none was measured at a lone defect in a bulk crystal. They are of the same bond at a surface, at an interface or in a film, where its strain, screening and charge differ. Our shift was too large in 13 of the 14 where our defect was charged (mostly O–H), and too small in 15 of the 22 where it was neutral. On 6 shifts between two forms of a guest, mostly in heavily doped or implanted samples, r²SCAN's mean miss was 2.55 eV (89%), with every sign right. Most of that miss is from two shifts in SiO₂ between forms of opposite charge, which it made about 2.5 times too large.", "known_error": "In our tests in r²SCAN, a cell about twice as large moved 35 shifts at 16 charged defects by a mean 0.02 eV (1.5% of their mean size) and at most 0.08, and 12 shifts at 6 neutral ones by a mean 0.04 eV (6%) and at most 0.15, at a deep defect in silicon. A cutoff of 600 eV with harder PAW files for the light elements moved 20 shifts by a mean 0.01 eV (0.7%). Like atoms' core levels in the perfect cells differ by up to 0.04 eV, and mostly by under 0.01, so a shift of under 0.1 eV means little. Searching 61 defects again, with three times the random moves, found a lower state at 7 of their 183 stable charges (4%).", "notes": ["La's own line isn't given, as charge that falls into its 4f shell splits that line."], "lines": [{"line": "Na 1s", "atom": "Na1", "which": "the defect's own Na", "neighbours_in_r²SCAN": "8 F at 2.35 to 2.51 Å", "Bader_charge_in_r²SCAN_e": 0.91, "against": "the line of Na_Ca(-1) in the same crystal", "shift_eV": {"r²SCAN": 0.55, "HSE06": 0.55, "PBEsol": 0.54}, "agreement_between_methods": "The three methods agree on the sign. They span 0.01 eV, or 2% of their mean size.", "parts_in_r²SCAN_eV": {"initial_state": 0.56, "screening": -0.01}, "alignment_and_images_included_in_r²SCAN_eV": 0.64, "reference_sites_in_r²SCAN": [{"neighbours": "8 F at 2.42 to 2.43 Å", "Bader_charge_e": 0.91}]}, {"line": "F 1s", "atom": "F4", "which": "the F whose bonds the defect changes most, or one of several such, which is on or near a site of its own, 2.3 Å from the nearest part of the defect", "neighbours_in_r²SCAN": "1 La at 2.34 Å, 2 Ca at 2.35 Å and 1 Na at 2.51 Å", "Bader_charge_in_r²SCAN_e": -0.82, "against": "the line of F in the perfect crystal", "shift_eV": {"r²SCAN": 0.18, "HSE06": 0.19, "PBEsol": 0.18}, "agreement_between_methods": "The three methods agree on the sign. They span 0.01 eV, or 5% of their mean size.", "parts_in_r²SCAN_eV": {"initial_state": 0.33, "screening": -0.15}, "alignment_and_images_included_in_r²SCAN_eV": 0.1, "reference_sites_in_r²SCAN": [{"neighbours": "4 Ca at 2.35 Å", "Bader_charge_e": -0.85}]}, {"line": "F 1s", "atom": "F12", "which": "of the F at and around the defect, the one with the largest initial-state shift, which is on or near a site of its own, 2.4 Å from the nearest part of the defect", "neighbours_in_r²SCAN": "3 Ca at 2.40 Å and 1 La at 2.41 Å", "Bader_charge_in_r²SCAN_e": -0.84, "against": "the line of F in the perfect crystal", "shift_eV": {"r²SCAN": 0.5, "HSE06": 0.53, "PBEsol": 0.47}, "agreement_between_methods": "The three methods agree on the sign. They span 0.06 eV, or 12% of their mean size.", "parts_in_r²SCAN_eV": {"initial_state": 0.65, "screening": -0.15}, "alignment_and_images_included_in_r²SCAN_eV": 0.1, "reference_sites_in_r²SCAN": [{"neighbours": "4 Ca at 2.35 Å", "Bader_charge_e": -0.85}]}], "structure_in_r²SCAN": {"shape": "One Na lies on an 8-fold site of Ca, with 8 F at 2.35 to 2.51 Å. One La lies on an 8-fold site of Ca, with 8 F at 2.34 to 2.41 Å. Those two atoms are 3.90 Å apart.", "largest_force_eV_per_Å": 0.03, "nearest_and_most_shifted_atoms": {"columns": "atom, x, y and z (Å from the defect's middle), Bader charge (e), and initial-state shift (eV; F 1s and Na 1s) from its own site in the perfect crystal, or for one of the defect's own atoms from its reference", "rows": ["Na1 -1.379 -0.001 1.378 +0.91 +0.56", "La2 1.379 0.001 -1.378 +2.35 –", "F3 0.072 1.433 -0.071 -0.82 +0.33", "F4 0.073 -1.437 -0.073 -0.82 +0.33", "F5 -2.716 1.405 2.711 -0.84 -0.50", "F6 -2.719 -1.398 2.720 -0.84 -0.51", "F7 2.809 -1.373 -0.031 -0.83 +0.64", "F8 2.810 1.372 -0.029 -0.83 +0.64", "F9 0.035 -1.373 -2.812 -0.83 +0.64", "F10 0.032 1.374 -2.810 -0.83 +0.64", "F11 2.783 -1.372 -2.783 -0.84 +0.64", "F12 2.782 1.378 -2.779 -0.84 +0.65", "F13 -2.696 -1.407 -0.099 -0.84 -0.47", "F14 0.101 -1.407 2.696 -0.84 -0.47", "F15 0.099 1.409 2.697 -0.84 -0.47", "F16 -2.704 1.410 -0.100 -0.84 -0.47"]}, "references": {"Na_Ca(-1)": "One Na lies on an 8-fold site of Ca, with 8 F at 2.42 to 2.43 Å."}, "primitive_cell_Å": ["2.7193 -2.7193 0.0000", "-2.7193 0.0000 -2.7193", "2.7193 2.7193 0.0000"], "supercell_matrix": [[-4, -3, -1], [-2, 2, 1], [-2, -3, -4]], "nearest_image_Å": 12.8}, "run_times": ["r²SCAN relaxation in VASP, with core levels and a triplet's single point, 2 runs (120 atoms): 1,140 to 1,519 s each on 16 vCPUs (AMD EPYC).", "r²SCAN relaxation of the perfect cell in VASP, with core levels (120 atoms): 323 s on 16 vCPUs (Intel Xeon).", "r²SCAN single point in VASP, and its Bader charges in critic2, 3 runs (120 atoms): 353 to 381 s each on 16 vCPUs (AMD EPYC, Intel Xeon).", "r²SCAN single points without a core hole and with each, in VASP, from a semilocal warm-up, 3 runs (120 atoms): 363 to 618 s each on 16 vCPUs (AMD EPYC, Intel Xeon).", "HSE06 single point without a core hole, in VASP, from a semilocal warm-up, 3 runs (120 atoms): 789 to 1,680 s each on 16 vCPUs (AMD EPYC).", "HSE06 single point with a core hole, in VASP, from a semilocal warm-up, 5 runs (120 atoms): 633 to 1,264 s each on 16 vCPUs (AMD EPYC, Intel Xeon).", "PBEsol single points without a core hole and with each, in VASP, from a semilocal warm-up, 3 runs (120 atoms): 136 to 416 s each on 16 vCPUs (AMD EPYC, Intel Xeon).", "PBEsol single point without a core hole, in VASP, from a semilocal warm-up (120 atoms): 75 s on 16 vCPUs (AMD EPYC)."]}